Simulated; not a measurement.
{"formula": "MnGa4", "space_group": "Im-3m", "property": "Raman spectrum", "method": {"name": "harmonic modes at Γ, from force constants by displacements in r²SCAN", "program": "The DFT code, with our own scripts for the modes and their symmetries", "known_error": "In our tests on 8 metals, half of 23 measured Raman lines were met within 2.1%, but three were 13 to 15% off."}, "notes": ["Scattering by magnons is left out.", "The k-points can move a metal's low modes far: in our tests a denser mesh raised one by half in one metal, and made a large imaginary one real in another.", "The remaining notes are on the crystal's structure and ground state.", "r²SCAN can give a metal moments that are too large, or that the real one lacks, and can choose the wrong order."], "values": {"lines_allowed_by_symmetry": 0, "strongest_line_cm-1": null, "strongest_line_percent_of_area": null, "strongest_line_efficiency_1e-9_per_cm_per_sr": 0, "total_efficiency_1e-9_per_cm_per_sr": 0, "lines": [], "optical_modes_by_where_symmetry_allows_them": {"infrared": "2T1u", "neither Raman nor infrared": "A2u + Eu + T2u"}}, "structure": {"cell": {"a": 5.568}, "sites": [["Mn", "2a", 0, 0, 0], ["Ga", "8c", 0.25, 0.25, 0.25]], "relaxed_in": "r²SCAN", "starting_structure": "a calculated one from the Materials Project"}, "ground_state": {"method": "r²SCAN", "program": "dft", "energy_above_hull_meV_per_atom": 0, "magnetic_order": "antiferromagnetic"}, "notes_on_the_results": {"notes": ["There is no first-order Raman line. Weaker scattering by pairs of phonons isn't calculated.", "A separate calculation of its harmonic spectrum, by frozen waves, found no imaginary mode at its own wavevectors."]}, "run_times": {"this_property": ["r²SCAN finite-difference Γ-point phonons with their ground state (10 atoms, 500 k-points, spin-polarised): 4.5 min on 16 vCPUs (Intel Xeon)."]}}